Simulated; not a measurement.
{"formula": "GdMgCuAs2", "space_group": "P3m1", "property": "magnetic ordering temperature, exchange couplings and magnons", "method": {"name": "r²SCAN fit to collinear orders' energies, with a classical Monte Carlo", "program": "The DFT code and UppASD 6.0.2", "known_error": "Our tests had too few crystals with such spins to give its error."}, "notes": ["These values belong to the calculated collinear order, which may well not be the real one, and another order would have others.", "The couplings are from the energies of collinear orders, with the relaxed crystal held. 16 runs were made, in cells of up to 20 atoms. The k-meshes have 48 to 144 points.", "The Curie–Weiss temperature is much rougher than an ordering temperature, and can have the wrong sign where couplings compete.", "With the same couplings, quantum spins S would have mean-field and Curie–Weiss temperatures (S + 1)/S times as large as these classical ones.", "The model leaves out the spins' dipolar energy, which matters where they order at a few kelvin.", "The remaining notes are on the crystal's structure and ground state.", "r²SCAN can choose the wrong magnetic order, or give one to a crystal that really has none."], "caution": "Some of these results are doubtful; see the notes after them.", "values": {"neel_temperature_K": null}, "structure": {"cell": {"a": 4.174, "c": 6.907}, "sites": [["Gd", "1a", 0, 0, 0], ["Mg", "1b", "1/3", "2/3", 0.4006], ["Cu", "1c", "2/3", "1/3", 0.6673], ["As", "1b", "1/3", "2/3", 0.7696], ["As", "1c", "2/3", "1/3", 0.2617]], "relaxed_in": "r²SCAN", "starting_structure": "a calculated one, made by putting other elements into a structure from the Materials Project or the Crystallography Open Database and relaxing it with the learned potential PET-OMat"}, "ground_state": {"method": "r²SCAN", "program": "dft", "energy_above_hull_meV_per_atom": 10, "magnetic_order": "antiferromagnetic", "kind_of_order_is_decided_in_this_method": false}, "notes_on_the_results": {"notes": ["The fit is too poor for any of the figures below to be given as a value. Such a misfit comes from couplings of more than two spins, from orbitals that are filled differently in different orders, or from longer couplings than could be fitted.", "They are fitted to E = −Σ J e·e over pairs of unit vectors, so a positive J favours parallel spins. There are 5 couplings, out to 8.3 Å, which take in those of longer bonds. Of the couplings, 3 are too small to tell from none, and taken as none. The fit misses the energies by 0.19 meV per spin, where those energies span 1.3 meV per spin. The spins are Gd 7.0 μB, by the orders' net moments.", "The chief couplings in meV, each with the first atom's number of such neighbours and how their spins lie: Gd–Gd −0.20 (6 at 7.23 Å, 67% opposed), −0.05 (12 at 8.07 Å, 67% opposed).", "All of one atom's couplings add up to: Gd +0.57 meV. In such a sum each counts as positive where it favours this order. In the model, parallel spins lie 1.1 meV per spin above this order, with the structure held.", "Cooled in UppASD, the model ends in a spiral or canted state, 0.03 meV per spin below this order. That gain is 9.0% of the cooled state's energy. In that state the Gd–Gd pairs at 7.23 Å that are parallel in this order have a mean cosine of −0.87, and the Gd–Gd pairs at 7.23 Å that are opposed in this order have a mean cosine of −0.26. The gain is under twice what the fit misses its own energies by, so it doesn't show which state is really lower.", "In a classical Monte Carlo (UppASD) the cooled state orders at 0.97 K, against 2.4 K in mean field. That state isn't the collinear order that was calculated. The Curie–Weiss temperature is −6.6 K for these classical spins.", "The remaining notes are on the crystal's structure and ground state.", "The magnetic order is undecided, since the lowest states are too close to rank with confidence.", "The gap depends on the order: in r²SCAN and on the same k-points, another state, with a net moment of 7.0 μB per formula unit, has a gap that is 0.29 eV narrower.", "At its size, the gap in r²SCAN is typically 20 to 40% too narrow, by our tests, and can be under half the real one."]}, "run_times": {"this_property": ["r²SCAN single point, 6 runs (10 atoms, spin-polarised): from 32 s (144 k-points) to 59 s (90 k-points) on 4 vCPUs (Intel Xeon), summing to 4.6 min.", "r²SCAN single point, 10 runs (20 atoms, spin-polarised): from 16 s to 47 s (both of those: 48 k-points) on 16 vCPUs, summing to 4.7 min.", "UppASD, classical Heisenberg Monte Carlo temperature scan with the model's ground state (2 spins and 18 couplings per cell, supercells of some thousands of spins): 18 s on 16 vCPUs (Intel Xeon).", "Together these used 99 vCPU-minutes."]}}